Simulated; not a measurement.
{"formula": "SrO", "space_group": "Fm-3m", "property": "the elastic constants, and the bulk, shear and Young's moduli", "method": {"name": "small strains, starting from the crystal as relaxed in PBE+D3", "program": "our DFT code", "run_in": "PBE+D3", "as_run": ["Our DFT code strained the relaxed crystal, in PBE+D3."], "in_general": "The cell is strained slightly along each independent direction, its atoms are relaxed, and the elastic constants are read from the stresses, in the ground state's own method and magnetic order. The moduli are Hill's means for a dense polycrystal at 0 K. They say how a perfect crystal gives at first, and nothing of when it yields or breaks. Our DFT code, VASP or ABINIT gives the forces and stresses, and our own scripts fit the constants to them. Outside our DFT code they also relax the atoms, and they correct VASP's stress for its cutoff."}, "notes": ["Our DFT code strained the relaxed crystal, in PBE+D3."], "values": {"bulk_modulus_in_GPa": 90, "shear_modulus_in_GPa": 58, "Young's_modulus_in_GPa": 144}, "structure": {"cell": {"a": 5.149}, "sites": [["Sr", "4a", 0, 0, 0], ["O", "4b", 0.5, 0.5, 0.5]], "relaxed_in": "PBE+D3", "starting_structure": "a measured one from the Crystallography Open Database"}, "notes_on_the_results": {"notes": ["Elastic constants in GPa (atoms relaxed under strains of about 1%): C₁₁ = 178, C₁₂ = 45.9, C₄₄ = 53.8.", "A polycrystal, by Hill's mean: bulk modulus 90.1 GPa, shear modulus 58.5 GPa, Young's modulus 144 GPa, Poisson's ratio 0.23."]}, "run_times": {"this_calculation": ["Our DFT code, PBE+D3 relaxation in a fixed cell for the elastic constants, 2 runs (2 atoms, 8×8×8 k-mesh, 1 step): 1 s each on 4 vCPUs (Intel Xeon)."]}}